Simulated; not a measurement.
{"formula": "Pt3IrS8", "space_group": "R-3m", "property": "electric field gradients and quadrupole couplings", "method": {"name": "r²SCAN+rVV10", "program": "dft", "known_error": "These runs use's own PAW data, which differ from the ground state's."}, "notes": ["The gradients are for atoms at rest. Vzz is the tensor's principal value of largest size. A coupling is the size of eQVzz/h, for the isotope's tabulated quadrupole moment Q (Stone, IAEA, INDC(NDS)-0833, 2021). A site's number counts its element's sites in the structure's order.", "Spin–orbit coupling is left out, which can move the gradients at and beside Pt and Ir. In our tests it moved some heavy elements' by next to nothing, and Bi's in Bi₂Se₃ by over half."], "caution": "Some of these results are doubtful; see the notes after them.", "values": {"sites": {"Pt": {"Vzz_1e21_V_per_m2": null}, "Ir": {"Vzz_1e21_V_per_m2": 17.4, "asymmetry": 0.0, "Vzz_axis": "along c", "isotope": "191Ir", "quadrupole_coupling_size_MHz": 343, "highest_NQR_line_MHz": 172}, "S1": {"Vzz_1e21_V_per_m2": -4.76, "asymmetry": 0.0, "isotope": "33S", "quadrupole_coupling_size_MHz": 7.98, "highest_NQR_line_MHz": 3.99}, "S2": {"Vzz_1e21_V_per_m2": -6.91, "asymmetry": 0.29, "isotope": "33S", "quadrupole_coupling_size_MHz": 11.6, "highest_NQR_line_MHz": 5.88}}}, "structure": {"cell": {"a": 7.054, "c": 16.058}, "sites": [["Pt", "9d", 0.5, 0, 0.5], ["Ir", "3b", 0, 0, 0.5], ["S", "6c", 0, 0, 0.2433], ["S", "18h", 0.1652, 0.8348, 0.577]], "relaxed_in": "r²SCAN+rVV10", "starting_structure": "a calculated one from the Alexandria database"}, "ground_state": {"method": "r²SCAN+rVV10", "program": "dft", "energy_above_hull_meV_per_atom": 63, "magnetic_order": "none"}, "notes_on_the_results": {"notes": ["In 10²¹ V/m², Vzz comes out as +9.01 (asymmetry 0.16) at Pt. That isn't given as a value, since it's what is left of large parts that cancel, on which our codes have disagreed.", "By Löwdin's projections in the DFT code, Ir's d orbitals hold 7.73 electrons, and dxy + dx²−y² − (dxz + dyz)/2 − dz² is +0.05, with z along the axis of Vzz. These counts move charge from anions to cations, so they compare only between sites with like neighbours, and to about 0.03 electron. A positive imbalance makes Vzz more positive, but uneven p orbitals, which aren't counted, often outweigh it.", "The gradient at Ir is less sure than the known error says.", "At S1 and S2, a coarser mesh of k-points may change the gradient by up to a quarter, or by 0.04 × 10²¹ V/m² where it is small.", "The remaining notes are on the crystal's structure and ground state.", "The ground state's Fermi level lies about 0.3 eV below a gap of about 0.7 eV, with 1 hole between them for every 12 atoms."]}, "run_times": {"this_property": ["r²SCAN+rVV10 single point with electric field gradients (12 atoms, 1,024 k-points): 55 s on 4 vCPUs (Intel Xeon).", "r²SCAN+rVV10 single point with electric field gradients on a coarser k-mesh as a check (12 atoms, 432 k-points): 17 s on 4 vCPUs (Intel Xeon).", "r²SCAN+rVV10 single point (12 atoms, 432 k-points): 10 s on 16 vCPUs (AMD EPYC).", "Together these used 7.5 vCPU-minutes."]}}